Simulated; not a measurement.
{"formula": "Bi2CrO6", "space_group": "P4_2/mnm", "property": "orbital make-up of the electronic states", "method": {"name": "r²SCAN, with Löwdin's projections of the states", "program": "our DFT code", "known_error": "In our tests on 61 crystals, our DFT code and VASP agreed within 0.05 eV on a centre and 1 point on a share nine times in ten, but another choice of orbitals often changes a share by 10 to 60% of itself, and typically moves a centre by 0.1 eV, or by 0.3 for an early metal's d and 0.7 for a metal's p."}, "notes": ["Our DFT code projects the states on free atoms' orbitals, made orthogonal by Löwdin's method, and our own script averages over energy, so counts and shares are approximate.", "A shell's centre is the mean energy of the middle 80% of its filled states, over all its element's atoms, and its marks are the means around their 10% and 90% points. Its count includes its share of the bonds, so a formally empty shell has one too.", "What a shell has below the lowest energy that is counted, as in the 2s bands of N, O and F, is left out, so its count can be short.", "Energies are from the Fermi level, and states are counted down to −12 eV, or −17 for Bi 6s. A shell may have gaps between its marks, so its centre is a mean and needn't be a level. Weight in a distant band can pull a mark far out, and the centre too.", "Densities of states are of both spins, and are converged to about 5%, except beside narrow peaks and in dips. Those at the Fermi level are averaged over about 0.1 eV, so beside a steep edge they take in its tail.", "The rest of the states lies in shells that aren't named, such as most elements' outer s, or in no orbital, as between the atoms. Most metals' empty p shells aren't projected on, so their neighbours' counts and shares take in part of that weight.", "These states are calculated without spin–orbit coupling, which would split Bi 6p.", "The remaining notes are on the crystal's structure and ground state.", "A non-collinear magnetic order, of which none was calculated, may be lower.", "Without a U, r²SCAN can turn an insulating oxide or halide with moments into a metal.", "r²SCAN can give a metal moments that are too large, or that the real one lacks, and can choose the wrong order."], "structure": {"cell": {"a": 4.853, "c": 9.856}, "sites": [["Bi", "4e", 0, 0, 0.3338], ["Cr", "2a", 0, 0, 0], ["O", "4f", 0.2912, 0.2912, 0], ["O", "8j", 0.316, 0.316, 0.3466]], "relaxed_in": "r²SCAN", "starting_structure": "a calculated one from the Open Quantum Materials Database"}, "values": {"filled_shells": {"Bi 6s": {"electrons_per_atom": 1.3, "centre_eV": -9.61, "lower_mark_eV": -11.2, "upper_mark_eV": -1.7}, "Bi 6p": {"electrons_per_atom": 1.1, "centre_eV": -5.44, "lower_mark_eV": -6.6, "upper_mark_eV": -3.2}, "Cr 3d": {"electrons_per_atom": 4.0, "centre_eV": -2.59, "lower_mark_eV": -5.7, "upper_mark_eV": -0.5}, "O 2p": {"electrons_per_atom": 4.9, "centre_eV": -3.82, "lower_mark_eV": -6.7, "upper_mark_eV": -1.9}}, "states_at_the_fermi_level_per_eV_per_atom": 0.11, "mean_states_per_eV_per_atom_in_ranges_from_the_fermi_level": {"−1.5 to 0 eV": 0.27, "−0.3 to 0 eV": 0.18, "0 to 0.3 eV": 0.25, "0 to 1.5 eV": 0.22}, "shares_at_the_fermi_level_percent": {"O 2p": 55, "Bi 6s": 24, "Cr 3d": 12, "Bi 6p": 2, "the rest": 6}, "states_at_the_fermi_level_per_eV_per_atom_of_its_element": {"Bi 6s": 0.12, "Bi 6p": 0.008, "Cr 3d": 0.12, "O 2p": 0.091}}, "ground_state": {"method": "r²SCAN", "program": "our DFT code", "energy_above_hull_meV_per_atom": 242, "magnetic_order": "antiferromagnetic"}, "notes_on_the_results": {"notes": ["Within 1.5 eV of the Fermi level the density of states, per eV and atom and averaged over about 0.1 eV, is highest (0.58) at −0.55 eV. It stays above half of that from −0.93 to −0.38 eV. Within 1.5 eV of the Fermi level it is lowest (0.003) at the upper end of that range.", "The remaining notes are on the crystal's structure and ground state.", "Another structure of this formula, one built by analogy with a form of Bi₂WO₆, in space group Aea2, lies 218 meV per atom below the crystal."]}, "run_times": {"this_property": ["Our DFT code, r²SCAN single point with density of states (36 atoms, 128 k-points, 686-point k-mesh for the density of states, spin-polarised): 8.3 min on 16 vCPUs (AMD EPYC)."]}}